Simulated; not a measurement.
{"formula": "Pb3V2O8", "space_group": "R-3m", "property": "a calculation that gave no result", "of": {"calculation": "a search for hops in a learned potential", "settings": {"ion": "O", "by": "interstitial"}}, "method": {"name": "a search for hops in a learned potential, for the crystal as relaxed in r²SCAN", "program": "UPET 0.3.1, and the DFT code"}, "notes": ["The remaining notes are on the crystal's structure and ground state.", "A real form can lie above another if it is made at high pressure or temperature. DFT can also misrank two forms, as r²SCAN puts rutile above anatase, and hcp Co above bcc.", "In our tests on thirteen oxides of pentavalent V, the gap in r²SCAN was from 13% narrower than the measured one to 30% wider, and more often wider.", "With spin–orbit coupling a gap in r²SCAN is usually too narrow, so it needn't be nearer the real one than the gap without."], "caution": "The crystal's structure or ground state is in some doubt; see the notes after the results.", "structure": {"cell": {"a": 5.7, "c": 20.129}, "sites": [["Pb", "3a", 0, 0, 0], ["Pb", "6c", 0, 0, 0.2015], ["V", "6c", 0, 0, 0.4047], ["O", "6c", 0, 0, 0.3208], ["O", "18h", 0.1643, 0.8357, 0.5669]], "relaxed_in": "r²SCAN", "starting_structure": "a calculated one from the Materials Project"}, "ground_state": {"method": "r²SCAN", "program": "dft", "energy_above_hull_meV_per_atom": 22, "magnetic_order": "none"}, "notes_on_the_results": {"notes": ["No barrier is given for interstitial O, since the search in the learned potential failed to reach the saddle of a hop that may decide the barrier, and a second search, in PET-OMat, gave no sound path either. So DFT had no sound path to calculate. The search ran in the learned potential PET-MAD, in a supercell of 52 atoms that repeats every 9.4 Å, with the crystal's lattice held. The interstitial and its saddles were then relaxed again in a cell of 312 atoms (14.9 Å), whose energies are given. The potential has no notion of charge. In PET-MAD the perfect supercell is slightly unstable: relaxed from small random shifts, its atoms end up to 0.42 Å from their sites, and its energy falls by 5.5 meV per atom, or 0.29 eV in all. The hops are those of the distorted supercell, with one of each kind standing for the rest. The interstitial can rest in several forms. Form A is a pair of O atoms 2.59 Å apart that share one O1 site. Form B, which is 0.08 eV higher, is a pair of O atoms 2.93 Å apart that share one O1 site. Form C, which is 0.14 eV higher, is at (0.08, 0.17, 0.32), with 1 V at 1.93 Å and 1 O at 1.47 Å. Energies are counted from the interstitial's lowest form. The interstitial's lowest hops are one from form A to form A, in which the interstitial only turns in place, 2 atoms moving by 1.63 and 0.92 Å, with its saddle at 0.34 eV; one from form A to form A, in which 2 atoms move together, by 1.02 and 1.02 Å, at 0.73 eV in the smaller cell; one from form A to form A, in which 2 atoms move together, by 2.09 and 1.14 Å, at 1.04 eV in the smaller cell; one from form A to form A, in which 3 atoms move, but not in step, by 1.83, 1.76 and 1.04 Å, at 1.11 eV; one from form A to form B, of 1.76 Å, at 1.12 eV. A saddle that is given only for the smaller cell couldn't be followed into the larger. Of 40 candidate hops, 5 were followed to a saddle. As the potential relaxes them, without DFT, the hops that it followed to a saddle cross the crystal in the ab plane at 1.11 eV, which is at best an upper limit. That figure doesn't count as a value. Halfway along, and roughly relaxed by the potential in the smaller cell, 4 hops whose saddles weren't reached lie at 0.14 eV, 0.15 eV, 0.24 eV and 0.24 eV. The search broke down there, so that is no result. Every barrier, place, length and energy here, but the perfect crystal's, comes from structures that the learned potential relaxed and DFT didn't. Fixed settings of the search for hops, unless a run says otherwise: BFGS relaxes the defect's forms to 0.015 eV/Å or for 150 steps, whichever comes first. Each hop is first relaxed halfway along, in up to 5 of the roomiest ways past the atoms in between. Only hops that may bear on a barrier, and a few more, get a band, by one of those ways. Another way gets one only if its middle lies below that band's top, so a lower way can be missed. A band starts with 5 to 9 images between its ends, and has springs of 1 eV/Å² and the improved tangent. FIRE moves it to 0.3 eV/Å or for 25 steps, and then, with its top image climbing and looser limits for the others, to 0.04 eV/Å or for 80 steps. A band that passes a resting place is split there. A top image that hasn't settled is then moved on its own, by BFGS. A hop is given up if its ends relax to other places, if over 0.12 eV/Å is left on its top image, or if an atom jumps over 2.2 Å between images. In a larger cell BFGS relaxes each form and saddle to 0.01 eV/Å or for 110 steps, with a saddle kept from moving along its unstable mode, or along its band if none is found. It counts as lost there if its fastest atom's distance to one of its 4 nearest neighbours changes by over 0.3 Å. Any band still running 120 minutes into the search is stopped, and so is any relaxation at 180 minutes. Fixed settings of the denser bands in PET-MAD: up to 12 hops that still have no saddle, and may decide the easiest path or the barrier that was asked for, get such bands from two starts, and keep the lower. Those have 7 to 35 images between their ends, whatever number the run has set, and springs of 5 eV/Å². FIRE moves them whole for up to 250 steps, and only then do their top images climb, by BFGS. They are given up 220 minutes into the search, and in this potential the search's other two limits on time are 180 minutes longer than usual. Within one search, any second potential only recalculates the energies, with no atom moved, and its figures aren't given here.", "The remaining notes are on the crystal's structure and ground state.", "The crystal lies 22 meV per atom above another structure of this formula, one from the Materials Project in space group P2_1/c."]}, "run_times": {"this_calculation": ["The learned potential PET-MAD, relaxations and nudged elastic bands for an interstitial's hops, then single points of the smaller cell in PET-OMat (53 atoms, at least 5 paths, minima and saddles relaxed again with 313 atoms): 4.0 h on 16 vCPUs (AMD EPYC).", "The learned potential PET-OMat, relaxations and nudged elastic bands for an interstitial's hops, unfinished (53 atoms): 50 s on 16 vCPUs (AMD EPYC).", "Together these used 64 vCPU-hours."]}}